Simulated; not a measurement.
{"formula": "Tl4PoCl2", "space_group": "I-42d", "property": "orbital make-up of the electronic states", "method": {"name": "r²SCAN+rVV10, with Löwdin's projections of the states", "program": "our DFT code", "known_error": "In our tests on 61 crystals, our DFT code and VASP agreed within 0.05 eV on a centre and 1 point on a share nine times in ten, but another choice of orbitals often changes a share by 10 to 60% of itself, and typically moves a centre by 0.1 eV, or by 0.3 for an early metal's d and 0.7 for a metal's p."}, "notes": ["Our DFT code projects the states on free atoms' orbitals, made orthogonal by Löwdin's method, and our own script averages over energy, so counts and shares are approximate.", "A shell's centre is the mean energy of the middle 80% of its filled states, over all its element's atoms, and its marks are the means around their 10% and 90% points. Its count includes its share of the bonds, so a formally empty shell has one too.", "Energies are from the valence-band top, and states are counted down to −17 eV. A shell may have gaps between its marks, so its centre is a mean and needn't be a level. Weight in a distant band can pull a mark far out, and the centre too.", "The shares of the highest filled and the lowest empty state are means over any states that are degenerate with them. Those within 0.3 eV can differ, since a flatter band nearby can outweigh that state.", "The rest of the states lies in shells that aren't named, such as most elements' outer s, or in no orbital, as between the atoms.", "These states are calculated without spin–orbit coupling, which would split Po 6p and Tl 6p, and could mix or swap the make-up of the band edges.", "The remaining notes are on the crystal's structure and ground state.", "Nearly all the compounds of Po from which the hull is built are copies of like elements' compounds, so a missing competing phase is likelier than usual.", "The ground state's two gaps alone don't show whether spin–orbit coupling has inverted the bands.", "Without spin–orbit coupling, the gap in r²SCAN+rVV10 of a compound of Pb, Bi or Po can be far wider than the real one, as it is in PbTe and Bi₂Te₃.", "With spin–orbit coupling a gap in r²SCAN+rVV10 is usually too narrow, unless the bands are inverted, so it needn't be nearer the real one than the gap without."], "values": {"filled_shells": {"Tl 6s": {"electrons_per_atom": 1.8, "centre_eV": -4.93, "lower_mark_eV": -6.5, "upper_mark_eV": -1.5}, "Tl 6p": {"electrons_per_atom": 1.0, "centre_eV": null, "lower_mark_eV": null, "upper_mark_eV": -0.7}, "Po 6p": {"electrons_per_atom": 4.3, "centre_eV": -1.47, "lower_mark_eV": -5.1, "upper_mark_eV": -0.4}, "Cl 3p": {"electrons_per_atom": 5.4, "centre_eV": -3.23, "lower_mark_eV": -5.1, "upper_mark_eV": -2.1}}, "shares_within_0.3_eV_of_the_valence_band_top_percent": {"Po 6p": 51, "Tl 6s": 26, "Tl 6p": 17, "Cl 3p": 5, "the rest": 2}, "shares_within_0.3_eV_of_the_conduction_band_bottom_percent": {"Tl 6p": 78, "Cl 3p": 4, "Tl 6s": 3, "Po 6p": 2, "the rest": 13}, "shares_of_the_highest_filled_state_percent": {"Po 6p": 55, "Tl 6s": 28, "Tl 6p": 13, "Cl 3p": 2, "the rest": 1}, "shares_of_the_lowest_empty_state_percent": {"Tl 6p": 80, "Tl 6s": 2, "Cl 3p": 1, "Po 6p": 1, "the rest": 15}}, "structure": {"cell": {"a": 9.572, "c": 9.808}, "sites": [["Tl", "16e", 0.0717, 0.169, 0.3122], ["Po", "4a", 0, 0, 0], ["Cl", "8d", 0.3416, 0.25, 0.125]], "relaxed_in": "r²SCAN+rVV10", "starting_structure": "a guess, made by putting other elements into another crystal's structure, with its cell estimated from like compounds, by learned potentials and a fit to DFT's volumes"}, "ground_state": {"method": "r²SCAN+rVV10", "program": "our DFT code", "energy_above_hull_meV_per_atom": 22, "magnetic_order": "none"}, "notes_on_the_results": {"notes": ["Part of Tl 6p lies far down, among the s bands, which pull its lower mark down to −13.3 eV, and can pull its centre too, which comes out at −4.09 eV, so neither is given as a value."]}, "run_times": {"this_property": ["Our DFT code, r²SCAN+rVV10 single point with density of states (14 atoms, 4×4×4 k-mesh, 8×8×8 k-mesh for the density of states): 44 s on 16 vCPUs (Intel Xeon)."]}}